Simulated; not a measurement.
{"formula": "AgZnNiF6", "space_group": "C2/c", "property": "band gap", "method": {"name": "HSE06, without phonons or spin–orbit coupling", "program": "dft", "known_error": "In our tests on 44 magnetic insulators of 3d metals, HSE06 missed the measured gap, mostly an edge of absorption, by 0.7 eV on average, and was usually too wide."}, "notes": ["The least direct gap is taken within one spin.", "HSE06's band edges were sought on its k-mesh, at points where the ground state's bands lie at or near their edges, and where its own levels pointed to a narrower gap. So a place that symmetry doesn't fix is usually taken from those bands, and is only rough.", "Coordinates of k are in the reciprocal axes of the conventional cell.", "The remaining notes are on the crystal's structure and ground state.", "r²SCAN+U can choose the wrong magnetic order, or give one to a crystal that really has none."], "caution": "The crystal's structure or ground state is in some doubt; see the notes after the results.", "values": {"band_gap_eV": 2.09, "gap_type": "between opposite spins", "valence_top_at": "zone-boundary point k = (0, 1, 0)", "conduction_bottom_at": "near k = (0.38, 0, 0.34)", "least_direct_gap_eV": 2.19, "least_direct_gap_at": "near k = (0.35, 0, 0.43)", "sizes_of_the_largest_moments_within_atomic_spheres_μB": {"Ni": 1.73, "Ag": 0.64}}, "structure": {"cell": {"a": 5.152, "b": 9.213, "c": 9.528, "beta": 91.56}, "sites": [["Ag", "4a", 0, 0, 0], ["Zn", "4e", 0, 0.3167, 0.25], ["Ni", "4e", 0, 0.6482, 0.25], ["F", "8f", 0.1596, 0.4864, 0.363], ["F", "8f", 0.1832, 0.1534, 0.3682], ["F", "8f", 0.1872, 0.2013, 0.8585]], "relaxed_in": "r²SCAN+U (U = 2.4 eV on Ni)", "starting_structure": "a calculated one from the Alexandria database"}, "ground_state": {"method": "r²SCAN+U", "program": "dft", "energy_above_hull_meV_per_atom": 32, "band_gap_eV": 0.64, "magnetic_order": "ferrimagnetic", "kind_of_order_is_decided_in_this_method": false}, "notes_on_the_results": {"notes": ["The valence top is in the minority spin, and the conduction bottom in the other.", "The remaining notes are on the crystal's structure and ground state.", "The crystal's relaxation began in space group P-31c with 18 atoms in the primitive cell, and didn't keep that symmetry.", "The magnetic order is undecided, since the lowest states are too close to rank with confidence.", "The gap depends on the order: in r²SCAN+U and on the same k-points, another state, with opposed spins and no net moment, has a gap that is 0.15 eV wider."]}, "run_times": {"this_property": ["HSE06 single point with band energies (18 atoms, 32 k-points, bands at 3 k-points, spin-polarised): 60 s on 16 vCPUs (AMD EPYC)."]}}